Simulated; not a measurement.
{"formula": "Tl3TbTm2Se6", "space_group": "C2/m", "property": "refractive index and optical absorption", "method": {"name": "r²SCAN+rVV10 by independent particles, moved to HSE06's gap, without excitons, local fields, phonons or spin–orbit coupling", "program": "our DFT code", "known_error": "We have no test with 4f electrons held in the core, and in our tests on 54 other crystals with direct gaps over 1.2 eV, it missed the refractive index measured below the gap by 3% on average."}, "notes": ["If p, d or f levels of Tl form a band edge, spin–orbit coupling mixes them, which can brighten a weak or forbidden transition, though not one that parity forbids. The 4f electrons of Tb and Tm are held in the core, so every transition from or to them is missing, and the real crystal can absorb light below these onsets.", "The onsets share the error of HSE06's gap. In our tests on six semiconductors with 4f electrons in the core, HSE06's gap was narrower than the measured one, mostly an edge of absorption, by 0.35 eV on average and by up to 0.6.", "Coordinates of k are in the reciprocal axes of the conventional cell.", "The remaining notes are on the crystal's structure and ground state.", "Tb and Tm are calculated as trivalent, with their 4f electrons held in the core, so those moments and levels are left out. Their PAW files are pslibrary's, regenerated with an added f projector that was set by agreement with VASP.", "Tm's empty 4f level may really lie below the conduction band, and narrow the gap.", "The gap in r²SCAN+rVV10 is typically 20 to 30% too narrow, by our tests.", "With spin–orbit coupling a gap in r²SCAN+rVV10 is usually too narrow, so it needn't be nearer the real one than the gap without.", "The ground state's values with spin–orbit coupling are our DFT code's without it, plus the changes that VASP finds in r²SCAN, since our DFT code can't add it with our PAW files that hold 4f electrons in the core."], "caution": "Some of these results are doubtful; see the notes after them.", "structure": {"cell": {"a": 7.099, "b": 12.296, "c": 8.054, "beta": 107.09}, "sites": [["Tl", "2a", 0, 0, 0], ["Tl", "4g", 0, 0.3347, 0], ["Tb", "2d", 0, 0.5, 0.5], ["Tm", "4h", 0, 0.1668, 0.5], ["Se", "4i", 0.2298, 0, 0.7032], ["Se", "8j", 0.2373, 0.331, 0.7045]], "relaxed_in": "r²SCAN+rVV10", "starting_structure": "a calculated one from the Alexandria database"}, "values": {"refractive_index_at_long_wavelengths": 2.74, "electronic_permittivity": 7.49, "refractive_index_at_589_nm": 2.99, "refractive_index_at_589_nm_by_polarisation": {"along b": 2.94, "along a": 2.94, "perpendicular to the ab plane": 3.08}, "birefringence_at_long_wavelengths": 0.107, "birefringence_at_589_nm": 0.139, "abbe_number": null, "onset_of_direct_absorption_at_1_per_μm_eV": 2.94, "onset_above_band_gap_eV": 1.3, "onset_of_direct_absorption_at_10_per_μm_eV": 3.4, "direct_absorption_at_589_nm_per_μm": 0, "efficiency_of_an_ideal_solar_cell_0.5_μm_thick_by_direct_absorption_percent": 3.2}, "ground_state": {"method": "r²SCAN+rVV10", "program": "our DFT code", "energy_above_hull_meV_per_atom": 0, "magnetic_order_without_4f_moments": "none"}, "notes_on_the_results": {"notes": ["Every transition is moved up by 0.28 eV, which makes the least direct gap 2.12 eV, as in HSE06. The band gap in HSE06 is 1.64 eV, and without phonons nothing is absorbed between the two.", "The transition across r²SCAN+rVV10's least direct gap, at the zone-boundary point k = (0, 0, 0.5), is weak: its Kane energy 2|p|²/m is 0.03 eV, as a mean over polarisations. The first transition at that point whose mean Kane energy is 1 eV or more lies 0.53 eV higher.", "Direct absorption that is under 1 per μm, but can still matter in a thick piece, begins at the least direct gap of 2.12 eV.", "The polarisations' onsets lie close together: their spread, from where one reaches 1 per μm to where all do, is 0.06 eV.", "Up to 9 eV, the mean ε₂, smoothed by 0.1 eV, has a peak of 16 at 4.5 eV.", "The mean index rises by 0.2307 from 656 to 486 nm, for an Abbe number of 8.6, which doesn't count, since the crystal absorbs at or near those wavelengths.", "Sunlight (AM1.5G) offers 24.4 mA/cm² above the band gap of 1.64 eV, of which a film 500 nm thick on a mirror, with no reflection at its front, absorbs 2.7 by direct transitions. With only the radiative loss of a perfect absorber with that gap, a film's efficiency would be 3.2%. With so indirect a gap a real film also absorbs with a phonon's help, as silicon does, and could be far more efficient.", "Spin–orbit coupling, which is left out, narrows the least direct gap by an estimated 0.23 eV, and may move the onsets by as much. The absorption at 589 nm could then be much stronger.", "The remaining notes are on the crystal's structure and ground state.", "The ground state's band edges weren't searched for again with spin–orbit coupling, so its gap with that may be too wide."]}, "run_times": {"this_property": ["Our DFT code, HSE06 single point with band energies (12 atoms, 48 k-points, bands at 5 k-points): 2.6 min on 16 vCPUs (AMD EPYC).", "Our DFT code, r²SCAN+rVV10 single point with independent-particle optics (12 atoms, 48 k-points, 159 bands, k·p interpolation between the k-points): 2.0 min on 4 vCPUs (Intel Xeon).", "Our DFT code, r²SCAN+rVV10 single point with independent-particle optics (12 atoms, 48 k-points, 1 k-point for the optics, 38 empty bands): 49 s on 4 vCPUs (Intel Xeon).", "Together these used 53 vCPU-minutes."]}}